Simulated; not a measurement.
{"material": "amorphous Si₇₆La₁₈Al₆ oxynitride with 59% N", "nominal_atomic_percent": {"Al": 2.45, "La": 7.34, "N": 34.94, "O": 24.28, "Si": 31.0}, "how_its_cells_were_made": "The learned potential PET-MAD-S 1.6 cooled 6 melts of about 102 atoms (starting temperature 3400 to 3800 K) at 74 to 83 K/ps, with its pressure corrected to DFT's, to 45% of their starting temperature, and then to 300 K in a few ps. VASP, in r²SCAN+rVV10 without spin, then relaxed each glass's atoms and volume at 0 K. Springs kept the hot anions from pairing. So fast a quench leaves more disorder than a real glass has, and the composition may really crystallise or unmix.", "cell": "Number 2 of 6. One cell's values scatter about the glass's.", "atoms_in_the_cell": {"Al": 3, "La": 7, "N": 36, "O": 25, "Si": 32}, "structure": {"method": "A learned potential's quench, last relaxed in r²SCAN+rVV10 by our DFT code.", "cubic_cell_side_angstrom": 11.095, "positions_angstrom": {"Al": [[9.22, 4.78, 3.53], [10.66, 3.06, 9.18], [8.63, 1.68, 7.99]], "La": [[7.47, 4.82, 6.52], [9.85, 8.62, 7.09], [0.0, 5.83, 0.51], [3.19, 4.76, 5.33], [7.18, 8.97, 3.96], [10.92, 2.09, 5.92], [3.34, 3.13, 9.9]], "N": [[10.12, 6.02, 6.8], [9.36, 3.43, 7.86], [8.86, 7.99, 10.56], [3.03, 9.33, 7.36], [5.01, 1.35, 10.77], [4.59, 4.49, 0.58], [3.12, 8.04, 4.82], [2.07, 0.75, 6.19], [6.07, 0.2, 6.24], [8.87, 0.85, 1.03], [5.64, 4.24, 4.58], [1.04, 2.13, 8.42], [3.87, 6.51, 6.87], [4.37, 1.85, 4.94], [2.71, 10.58, 3.92], [1.14, 7.82, 0.3], [5.34, 10.41, 8.72], [3.59, 6.66, 0.35], [9.26, 3.65, 2.09], [1.87, 4.32, 1.41], [0.41, 1.81, 1.9], [2.81, 1.74, 1.17], [7.52, 1.12, 9.4], [0.32, 10.32, 8.04], [3.42, 5.85, 3.09], [8.87, 1.0, 6.3], [9.67, 2.9, 10.81], [4.07, 2.16, 7.71], [0.78, 8.45, 3.11], [5.68, 7.12, 3.89], [2.6, 0.31, 8.99], [8.22, 5.92, 8.65], [5.3, 2.51, 2.28], [0.75, 9.28, 5.69], [1.96, 10.25, 1.39], [10.67, 5.93, 3.95]], "O": [[4.57, 5.4, 9.22], [0.61, 0.56, 10.71], [6.56, 2.53, 6.65], [10.9, 4.89, 9.35], [3.89, 8.59, 2.4], [2.58, 4.45, 8.03], [9.73, 7.32, 2.01], [2.15, 2.38, 3.8], [0.92, 4.22, 5.7], [9.94, 1.08, 9.17], [5.37, 8.72, 6.41], [3.42, 9.02, 10.12], [9.56, 3.94, 5.08], [6.58, 5.0, 2.19], [10.39, 9.6, 1.14], [4.63, 11.0, 2.02], [2.29, 6.86, 9.16], [7.02, 1.79, 4.23], [8.68, 5.49, 0.16], [9.36, 8.33, 4.53], [7.04, 3.44, 0.26], [7.69, 9.36, 7.22], [7.85, 5.7, 4.23], [7.82, 9.07, 1.91], [6.39, 6.59, 10.67]], "Si": [[3.26, 5.88, 8.27], [5.09, 1.64, 6.52], [8.55, 3.94, 0.54], [4.51, 1.34, 1.26], [7.36, 1.25, 5.73], [5.59, 2.64, 3.97], [3.82, 8.12, 6.39], [7.99, 6.63, 10.18], [6.18, 9.89, 7.22], [5.9, 3.8, 1.35], [0.77, 8.99, 1.45], [4.94, 5.92, 10.72], [2.85, 1.03, 4.65], [5.96, 0.59, 9.69], [3.6, 10.02, 8.85], [1.54, 10.11, 6.88], [2.53, 1.45, 7.71], [2.57, 7.7, 10.55], [0.73, 0.46, 9.1], [4.04, 7.37, 3.5], [10.72, 5.18, 5.48], [10.42, 7.56, 3.53], [3.26, 5.36, 1.51], [9.08, 8.6, 1.0], [1.76, 9.07, 4.4], [9.9, 2.12, 1.43], [1.42, 0.68, 0.98], [8.85, 1.26, 10.52], [1.82, 2.8, 2.17], [9.71, 5.18, 8.23], [6.28, 5.57, 3.7], [3.34, 10.1, 2.4]]}}, "density": {"method": "The volume that VASP's r²SCAN+rVV10 gave after the learned potential's quench.", "known_error": "It was 4% from the measured density (root mean square) in 45 oxide glasses and dense films.", "g_per_cm3": 3.47}, "thermal_conductivity": {"method": "Calculated by the harmonic theory of Allen and Feldman, in r²SCAN+rVV10 without spin, by our plane-wave PAW DFT code. That relaxed the cell's atoms again at its volume, to 0.003 eV/Å, and found its force constants by perturbation theory, at 500 eV and Γ. They were interpolated to 4×4×4 wavevectors, with the long-ranged forces of the Born charges. A mode's diffusivity sums its couplings to the others by the heat flux, and we gave that sum's delta function a Gaussian's standard deviation of 1.5 meV, which is four spacings of the lower half of the modes. The modes have Bose–Einstein statistics, and the structure is frozen at every temperature. Anharmonicity, the long free paths of sound waves, any electrons' heat and a film's interfaces are left out.", "known_error": "It usually reads low, and it failed its check on films. For about 55 bulk oxide glasses at room temperature, it gave a median 0.8 of the measured value, and 0.65 to 1.1 for eight in ten. About a quarter of those were measured as diffusivities, which we multiplied by our own heat capacities. For 19 oxide and nitride films the median was 0.8 too, but that range was 0.5 to 1.6, and it predicted the changes between one laboratory's films no better than assuming none. In–Zn and In–Ga–Zn oxides read 0.45 to 0.75, and no oxide of Hf or Zr could be checked. Other temperatures are nearly unchecked, and the cold values can be much lower still, as Si₃N₄'s was at 100 K.", "at_300_k_w_per_m_k": 0.823, "along_x_y_and_z_at_300_k_w_per_m_k": [0.829, 0.767, 0.874], "by_temperature_w_per_m_k": {"100 K": 0.347, "150 K": 0.52, "200 K": 0.65, "250 K": 0.749, "300 K": 0.823, "400 K": 0.926, "500 K": 0.99, "600 K": 1.03}}, "dielectric_response": {"method": "Perturbation theory in r²SCAN+rVV10 by our DFT code, on a shifted 2×2×2 mesh, with the ions' part from the harmonic modes at Γ. One soft mode can dominate that part in a cell.", "known_error": "These weren't themselves checked against measurements. In 356 oxide cells both constants were a median 2% above those of a method in VASP, whose static constant erred by about 25% against measured oxides. That one was 1.6 to 1.8 times too high for five of nine films with much La or Zr, and only 0.4 to 0.6 of the four highest measured constants, those of Nb₂O₅, SrTa₂O₆, LaLuO₃ and a bismuth borate.", "electronic_dielectric_constant": 3.58, "static_dielectric_constant": 9.77, "mean_born_charges_e": {"Al": 2.59, "La": 3.95, "N": -2.36, "O": -2.04, "Si": 3.14}}, "run_times": ["r²SCAN+rVV10 relaxation, perturbation theory with a field and Allen–Feldman sums in our DFT code (103 atoms): 436 s on 16 vCPUs (AMD EPYC)."]}